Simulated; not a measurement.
{"formula": "YTiBO5", "space_group": "C2/c", "property": "refractive index and optical absorption", "method": {"name": "r²SCAN by independent particles, moved to HSE06's gap, without excitons, local fields, phonons or spin–orbit coupling", "program": "dft", "known_error": "In our tests on 54 crystals with direct gaps over 1.2 eV, it missed the refractive index measured below the gap by 3% on average, while Abbe numbers were about a quarter too high, and absorption near the edge was often only half the measured."}, "notes": ["The onsets share the error of HSE06's gap. In our tests on 35 oxides of early transition metals to which it gave over 4 eV, HSE06's gap was always wider than the measured one, mostly an edge of absorption, by 1.0 eV on average.", "The remaining notes are on the crystal's structure and ground state.", "In a wide-gap oxide of Ti, V, Nb, Ta, Mo or W, the gap in r²SCAN is typically 0 to 15% below the measured edge of absorption, by our tests."], "values": {"refractive_index_at_long_wavelengths": 2.09, "electronic_permittivity": 4.35, "refractive_index_at_589_nm": 2.14, "refractive_index_at_589_nm_by_polarisation": {"at 6° from a": 2.11, "along b": 2.14, "nearly perpendicular to the ab plane": 2.18}, "birefringence_at_long_wavelengths": 0.06, "birefringence_at_589_nm": 0.064, "abbe_number": 27, "onset_of_direct_absorption_at_1_per_μm_eV": 4.49, "onset_above_band_gap_eV": 0.12, "onset_of_direct_absorption_at_10_per_μm_eV": 4.81, "direct_absorption_at_589_nm_per_μm": 0, "efficiency_of_an_ideal_solar_cell_0.5_μm_thick_by_direct_absorption_percent": 0.0}, "structure": {"cell": {"a": 6.247, "b": 8.375, "c": 6.775, "beta": 112.21}, "sites": [["Y", "4e", 0, 0.3424, 0.25], ["Ti", "4a", 0, 0, 0], ["B", "4e", 0, 0.6815, 0.25], ["O", "4e", 0, 0.0827, 0.25], ["O", "8f", 0.1044, 0.2181, 0.6277], ["O", "8f", 0.1717, 0.4279, 0.909]], "relaxed_in": "r²SCAN", "starting_structure": "a calculated one from the Alexandria database"}, "ground_state": {"method": "r²SCAN", "program": "dft", "energy_above_hull_meV_per_atom": 79, "magnetic_order": "none"}, "notes_on_the_results": {"notes": ["Every transition is moved up by 1.17 eV, which makes the least direct gap 4.38 eV, as in HSE06. That is also its band gap, to within 0.02 eV.", "The transition across r²SCAN's least direct gap, at Γ, is weak: its Kane energy 2|p|²/m is 0.10 eV, as a mean over polarisations. The first transition at that point whose mean Kane energy is 1 eV or more lies 1.18 eV higher.", "Some polarisation reaches 1 per μm at 4.43 eV, and at 4.70 eV all of them do, a spread of 0.28 eV. The first polarisation lies at 4° from c and the last along b, 90° apart.", "Up to 11 eV, the mean ε₂, smoothed by 0.1 eV, has peaks of 5.7 at 5.4 eV, 4.5 at 7.7 eV and 4.5 at 9.4 eV."]}, "run_times": {"this_property": ["HSE06 single point with band energies (16 atoms, 45 k-points, bands at 5 k-points): 17 s on 16 vCPUs (AMD EPYC).", "r²SCAN single point with independent-particle optics (16 atoms, 96 k-points, 48-point k-mesh for the optics, 116 bands, k·p interpolation between the k-points): 38 s on 4 vCPUs (AMD EPYC).", "r²SCAN single point with independent-particle optics (16 atoms, 96 k-points, 1 k-point for the optics, 44 empty bands): 15 s on 4 vCPUs (AMD EPYC).", "Together these used 8.1 vCPU-minutes."]}}